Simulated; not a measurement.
{"material": "amorphous SiO₂/largely crystalline HfO₂ with an oxide layer of Ta", "family": "dipole layers between amorphous silica and largely crystalline hafnia", "design": {"dopant": "Ta", "codopant": null, "share": 50}, "added_cations_1e14_per_cm2": {"Ta": 7.26}, "method": "Learned potentials made this structure. NEP89 quenched the two films, and PET-MAD relaxed them, and then, with every mass set to 25 u, melted the middle of the stack at 5000 K, held it at 3200 K for 4.5 ps, cooled it to 1400 K in 9 ps and then to 100 K, and relaxed it. r²SCAN at 500 eV (PAW, Γ point, dipole correction) then relaxed it for up to 12 steps, towards 0.12 eV/Å. Atoms tagged 0 stayed where the potentials put them, and those tagged 2 moved as one body. The undoped stacks' and crystalline oxides' values were calculated beforehand in the DFT code, with the same PAW files. A threshold shift is the vacuum step of a blank, which is the same stack with a layer of HfO₂, less this stack's.", "check_against_measurements": "This method missed its check: for six elements, differences between mean shifts were 0.32 V off, where 0.25 was allowed and predicting no change gives 0.44. That supports a large change's direction, and not its size. The other quantities are unchecked.", "limits": "There is no silicon channel, gate metal or fixed charge, and the layer was put at the interface by hand. The potentials have no explicit long-range electrostatics. PET-MAD's energies favour large dipoles more than r²SCAN's do, so it probably exaggerates differences between layers. The slab's free faces can set its gap. The melt's height is fixed by an assumed volume for each oxide, which the added thickness mostly repeats.", "note": "This is one small glass. Its step scatters from glass to glass by 0.6 to 1.2 V, depending on the layer, so only the mean of many is a prediction. A state's shares are as the DFT code divides it among the atoms, and another division would give other shares.", "zero_of_the_shifts": "The blank only adds HfO₂ to HfO₂, which should shift nothing, yet its vacuum step lies 0.26 ± 0.05 V from that of the stack with no layer, for an unknown cause. So the zero of these shifts is unsure by about that much, and those from the blank were mostly more negative than the measured ones. This layer's mean shift is negative from the blank and positive from the stack with no layer, so the calculation doesn't show which way it moves a threshold.", "threshold_shift_of_all_cells_V": {"mean": -0.119, "standard_error": 0.067, "cells": 127, "mean_from_the_stack_with_no_layer": 0.142}, "r2SCAN": {"vacuum_step_hafnia_less_silica_eV": -0.825, "slab_gap_eV": 3.524, "highest_filled_state_shares": {"O": 0.96, "Si": 0.0, "Hf": 0.04, "Ta": 0.0}, "lowest_empty_state_shares": {"O": 0.4, "Si": 0.01, "Hf": 0.04, "Ta": 0.55}, "threshold_shift_V": -0.558, "largest_force_left_eV_per_angstrom": 0.156, "dopants": {"Ta": {"effective_coordination_number": 5.08, "oxygen_bond_angstrom": 1.94, "share_of_its_oxygens_on_Si": 0.3, "share_of_its_oxygens_on_Hf": 0.55}}, "Si_O_Si_bridges": 43, "oxygens_on_one_Si": 10, "O_O_bonds": 0}, "structure_from_the_learned_potentials": {"cell_angstrom": [10.5, 10.5, 30.0], "elements": "O O O O O O O O Si O Si O O O Si O Si O O Si O Si O O Si Si Si O O O Si O O O Si O Si O O O Si O O O O O O O O Si Si Si Si O Si O O O O Si O O Si O Si O Si O O O Si Si Hf O O Hf Hf O O O O Hf O O O O O Hf O Hf O O O O Hf O O Hf O Hf O Hf O O O O O O Hf O O O O Hf Hf Hf O Hf O O Hf O O O Hf O Hf O O O Hf Hf O O Hf O Hf O O O Hf O Hf O Ta O O O O Ta O Ta O Ta O O Ta O O O O Ta Ta O O O Ta O O O O O", "tags": "0010101011011011001010000001111001010101011010001010001011110011101010112121222212122121111211212112121222112222121121221121221221221121111212111111111111111111111111111111", "positions_angstrom": [[5.346, 7.885, 5.709], [6.791, 5.822, 6.11], [6.522, 10.409, 10.539], [0.037, 2.566, 6.925], [6.179, 6.145, 12.466], [3.437, 4.273, 8.344], [8.676, 5.871, 12.109], [1.665, 0.792, 5.957], [2.848, 7.894, 13.532], [7.641, 2.014, 10.7], [1.586, 2.216, 6.719], [7.257, 4.988, 10.146], [0.912, 9.543, 10.676], [2.336, 8.826, 7.456], [7.709, 0.66, 9.752], [1.681, 3.646, 9.935], [7.77, 0.373, 6.558], [4.191, 5.452, 6.086], [7.213, 3.724, 12.545], [1.474, 7.513, 7.932], [4.18, 4.055, 12.864], [8.383, 5.905, 6.379], [7.542, 0.557, 8.154], [5.347, 9.317, 7.906], [9.937, 8.491, 6.169], [5.214, 8.133, 9.02], [2.143, 9.734, 6.095], [0.429, 4.26, 12.213], [2.716, 6.304, 13.831], [4.557, 8.676, 10.411], [10.332, 0.22, 10.964], [5.153, 6.782, 8.105], [8.458, 3.424, 8.245], [3.689, 8.542, 19.357], [2.932, 2.97, 9.159], [4.385, 8.282, 13.905], [5.375, 6.476, 6.508], [6.601, 8.72, 12.504], [8.534, 5.994, 8.005], [2.645, 8.123, 11.957], [9.028, 3.075, 6.747], [5.403, 1.826, 12.366], [9.814, 4.474, 10.013], [8.937, 9.77, 6.259], [0.403, 6.981, 11.905], [9.098, 7.178, 5.633], [3.725, 9.862, 5.654], [1.899, 6.135, 7.152], [9.169, 10.493, 9.887], [8.52, 4.809, 9.115], [6.145, 8.921, 10.978], [2.922, 4.879, 6.913], [5.168, 9.394, 6.277], [10.449, 7.977, 7.624], [9.276, 0.634, 13.708], [0.84, 8.941, 5.39], [6.701, 7.933, 9.805], [0.169, 1.84, 10.922], [9.778, 10.328, 12.416], [0.35, 3.472, 10.773], [6.382, 10.398, 5.844], [2.355, 1.893, 8.106], [1.355, 7.993, 11.009], [3.853, 2.524, 10.447], [7.001, 2.132, 12.226], [8.192, 1.866, 6.05], [3.984, 2.59, 12.108], [2.261, 3.598, 6.122], [1.651, 7.32, 9.545], [8.988, 4.465, 5.895], [10.193, 5.687, 12.608], [7.286, 5.156, 11.766], [3.956, 2.454, 24.184], [0.684, 7.801, 16.769], [2.667, 4.208, 24.554], [2.602, 7.612, 17.818], [1.29, 4.206, 23.085], [0.168, 9.457, 22.788], [7.948, 5.95, 22.594], [7.942, 9.451, 22.593], [6.829, 6.33, 18.771], [3.952, 9.454, 24.185], [9.44, 5.078, 19.831], [5.421, 5.955, 22.787], [5.106, 7.704, 24.606], [5.649, 0.872, 18.584], [2.694, 9.455, 22.602], [6.334, 2.397, 19.978], [4.344, 5.885, 19.314], [5.023, 5.091, 17.441], [1.124, 3.924, 20.969], [7.912, 7.703, 24.546], [6.819, 0.626, 20.93], [5.2, 6.032, 14.948], [1.289, 7.707, 23.086], [7.023, 5.384, 16.623], [2.661, 0.705, 24.556], [0.977, 10.422, 19.207], [9.998, 5.305, 17.076], [3.958, 5.954, 24.182], [8.314, 2.53, 19.098], [6.541, 4.206, 23.08], [8.984, 7.647, 20.167], [10.353, 7.707, 24.61], [5.108, 4.205, 24.607], [2.664, 7.708, 24.558], [2.824, 3.567, 18.3], [4.373, 2.467, 20.251], [9.201, 9.454, 24.177], [2.698, 5.958, 22.601], [0.17, 2.457, 22.788], [5.417, 9.457, 22.79], [2.531, 9.413, 16.963], [9.203, 2.456, 24.178], [4.167, 2.032, 17.712], [9.467, 1.97, 17.39], [5.104, 0.706, 24.609], [2.432, 2.506, 20.275], [7.911, 0.707, 24.542], [10.351, 0.706, 24.606], [10.214, 6.978, 18.612], [9.501, 10.432, 19.851], [7.914, 4.208, 24.555], [6.462, 7.725, 20.942], [6.534, 0.706, 23.077], [7.945, 2.464, 22.594], [7.946, 9.491, 20.408], [0.173, 5.958, 22.793], [10.355, 4.204, 24.608], [1.361, 0.89, 20.962], [1.288, 0.706, 23.084], [9.202, 5.954, 24.18], [5.671, 3.403, 18.254], [9.719, 10.217, 14.962], [6.537, 7.706, 23.076], [5.014, 7.329, 17.396], [1.564, 4.508, 17.118], [1.051, 8.42, 19.227], [6.421, 8.878, 15.772], [2.696, 2.452, 22.602], [7.79, 5.962, 20.5], [5.418, 2.457, 22.789], [9.765, 3.188, 20.46], [2.663, 1.045, 18.713], [7.047, 7.398, 16.904], [3.075, 5.842, 16.614], [7.777, 1.209, 13.343], [9.968, 5.497, 14.233], [6.863, 4.183, 20.916], [8.764, 5.096, 15.695], [7.861, 0.814, 16.826], [3.768, 4.876, 14.524], [4.911, 0.88, 16.191], [6.113, 7.447, 13.867], [0.323, 2.432, 19.004], [1.875, 0.739, 15.244], [0.934, 9.518, 15.892], [8.602, 3.307, 15.89], [10.192, 2.008, 13.795], [2.646, 2.094, 12.935], [4.373, 3.685, 16.027], [5.204, 7.526, 19.422], [1.394, 2.29, 14.474], [2.022, 4.079, 14.973], [1.447, 5.969, 18.563], [7.693, 6.924, 14.93], [6.285, 10.452, 17.015], [6.676, 8.963, 18.507], [1.712, 8.703, 14.345], [0.591, 2.771, 16.357], [0.092, 0.208, 17.375], [8.757, 7.724, 17.385]]}, "structure_after_r2SCAN": {"cell_angstrom": [10.5, 10.5, 30.0], "elements": "O O O O O O O O Si O Si O O O Si O Si O O Si O Si O O Si Si Si O O O Si O O O Si O Si O O O Si O O O O O O O O Si Si Si Si O Si O O O O Si O O Si O Si O Si O O O Si Si Hf O O Hf Hf O O O O Hf O O O O O Hf O Hf O O O O Hf O O Hf O Hf O Hf O O O O O O Hf O O O O Hf Hf Hf O Hf O O Hf O O O Hf O Hf O O O Hf Hf O O Hf O Hf O O O Hf O Hf O Ta O O O O Ta O Ta O Ta O O Ta O O O O Ta Ta O O O Ta O O O O O", "tags": "0010101011011011001010000001111001010101011010001010001011110011101010112121222212122121111211212112121222112222121121221121221221221121111212111111111111111111111111111111", "positions_angstrom": [[5.346, 7.885, 5.709], [6.791, 5.822, 6.11], [6.374, 10.521, 10.455], [0.037, 2.566, 6.925], [6.221, 6.241, 12.362], [3.437, 4.273, 8.344], [8.719, 5.895, 12.042], [1.665, 0.792, 5.957], [2.946, 8.03, 13.401], [7.638, 2.073, 10.673], [1.586, 2.216, 6.719], [7.255, 4.988, 10.126], [0.849, 9.568, 10.464], [2.336, 8.826, 7.456], [7.639, 0.714, 9.743], [1.715, 3.634, 9.975], [7.77, 0.373, 6.558], [4.191, 5.452, 6.086], [7.253, 3.784, 12.539], [1.474, 7.513, 7.932], [4.276, 4.139, 12.726], [8.383, 5.905, 6.379], [7.542, 0.557, 8.154], [5.347, 9.317, 7.906], [9.937, 8.491, 6.169], [5.214, 8.133, 9.02], [2.143, 9.734, 6.095], [0.434, 4.274, 12.182], [2.844, 6.424, 13.594], [4.589, 8.629, 10.432], [10.3, 0.228, 10.882], [5.153, 6.782, 8.105], [8.458, 3.424, 8.245], [3.773, 9.092, 19.181], [2.932, 2.97, 9.159], [4.484, 8.458, 13.67], [5.375, 6.476, 6.508], [6.78, 8.825, 12.37], [8.534, 5.994, 8.005], [2.578, 8.384, 11.885], [9.028, 3.075, 6.747], [5.449, 1.875, 12.356], [9.846, 4.501, 9.972], [8.937, 9.77, 6.259], [0.437, 7.027, 11.818], [9.098, 7.178, 5.633], [3.725, 9.862, 5.654], [1.899, 6.135, 7.152], [9.041, 10.456, 9.941], [8.52, 4.809, 9.115], [6.18, 9.0, 10.9], [2.922, 4.879, 6.913], [5.168, 9.394, 6.277], [10.449, 7.977, 7.624], [9.337, 0.666, 13.621], [0.84, 8.941, 5.39], [6.749, 8.031, 9.722], [0.114, 1.851, 10.817], [9.89, 10.319, 12.377], [0.346, 3.478, 10.744], [6.382, 10.398, 5.844], [2.355, 1.893, 8.106], [1.34, 8.07, 10.925], [3.941, 2.541, 10.37], [7.037, 2.195, 12.21], [8.192, 1.866, 6.05], [4.061, 2.655, 12.019], [2.261, 3.598, 6.122], [1.701, 7.313, 9.524], [8.988, 4.465, 5.895], [10.24, 5.743, 12.533], [7.31, 5.206, 11.737], [4.107, 2.762, 23.87], [0.688, 7.944, 16.646], [2.818, 4.515, 24.24], [2.665, 7.681, 17.773], [1.441, 4.513, 22.77], [0.319, 9.764, 22.473], [8.099, 6.257, 22.279], [8.093, 9.758, 22.278], [6.665, 6.546, 18.562], [4.103, 9.762, 23.87], [9.466, 5.385, 19.598], [5.572, 6.262, 22.472], [5.258, 8.012, 24.291], [5.906, 1.184, 18.244], [2.845, 9.762, 22.287], [6.508, 2.663, 19.741], [4.134, 6.488, 19.024], [4.976, 5.365, 17.364], [1.322, 4.236, 20.675], [8.063, 8.01, 24.231], [6.984, 0.88, 20.628], [5.258, 6.252, 14.838], [1.44, 8.014, 22.771], [7.08, 5.564, 16.48], [2.812, 1.012, 24.241], [1.352, 10.516, 18.889], [10.048, 5.445, 16.917], [4.109, 6.262, 23.868], [8.524, 2.703, 18.902], [6.692, 4.513, 22.765], [9.029, 7.906, 19.921], [10.504, 8.014, 24.295], [5.259, 4.512, 24.292], [2.815, 8.015, 24.243], [3.17, 3.946, 18.076], [4.552, 2.612, 19.987], [9.352, 9.762, 23.862], [2.849, 6.266, 22.286], [0.321, 2.764, 22.474], [5.568, 9.764, 22.475], [2.428, 9.626, 17.079], [9.354, 2.763, 23.863], [4.399, 2.312, 17.422], [9.567, 2.175, 17.166], [5.255, 1.013, 24.294], [2.634, 2.799, 19.976], [8.062, 1.014, 24.227], [10.502, 1.013, 24.291], [10.282, 7.154, 18.434], [9.784, 10.623, 19.562], [8.065, 4.515, 24.24], [6.545, 8.054, 20.644], [6.685, 1.014, 22.762], [8.096, 2.771, 22.279], [8.187, 9.798, 20.131], [0.324, 6.265, 22.478], [10.506, 4.511, 24.293], [1.507, 1.206, 20.574], [1.438, 1.013, 22.769], [9.353, 6.261, 23.865], [5.828, 3.729, 18.093], [9.763, 10.234, 14.874], [6.688, 8.014, 22.761], [5.043, 7.684, 17.141], [1.6, 4.591, 16.993], [1.184, 8.488, 19.15], [6.554, 9.038, 15.477], [2.847, 2.76, 22.288], [7.779, 6.267, 20.221], [5.569, 2.764, 22.474], [9.992, 3.552, 20.131], [2.794, 1.436, 18.347], [7.066, 7.544, 16.681], [3.076, 6.03, 16.425], [7.831, 1.219, 13.267], [10.086, 5.64, 14.151], [6.934, 4.48, 20.633], [8.81, 5.246, 15.559], [8.021, 0.984, 16.505], [3.875, 5.018, 14.363], [5.028, 1.07, 15.904], [6.203, 7.604, 13.731], [0.523, 3.146, 18.517], [1.92, 0.834, 15.054], [0.962, 9.64, 15.776], [8.64, 3.453, 15.707], [10.23, 2.042, 13.666], [2.698, 2.176, 12.772], [4.573, 3.901, 15.858], [5.253, 8.055, 19.153], [1.45, 2.39, 14.295], [2.206, 4.147, 14.843], [1.479, 6.077, 18.393], [7.782, 7.034, 14.758], [6.427, 10.659, 16.698], [6.746, 9.233, 18.216], [1.899, 8.779, 14.367], [0.643, 2.926, 16.068], [0.232, 0.457, 17.218], [8.753, 7.836, 17.235]]}, "run_times": ["melt and quench of 2 cells with the learned potential PET-MAD, 64 runs (172 atoms): 2,169 to 5,211 s each on 4 vCPUs (AMD EPYC, Intel Xeon).", "r²SCAN relaxation, 128 runs (172 atoms): 123 to 933 s each on 16 vCPUs (AMD EPYC, Intel Xeon).", "HSE06 single point, 4 runs (172 atoms): 501 to 856 s each on 16 vCPUs (AMD EPYC, Intel Xeon)."]}